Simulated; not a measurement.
{"formula": "In3Te4", "space_group": "R-3m", "property": "dilute substitutional solute", "of": {"solute": "Ba"}, "method": {"name": "r²SCAN+rVV10 supercell, relaxed in a fixed cell and corrected for its strain", "program": "dft", "known_error": "In pure non-magnetic metals, plain r²SCAN missed 22 measured heats of solution by 0.13 eV on average and up to 0.5, 32 changes of volume by 0.6 Å³ and up to 3.8, with transition metals' the worst, and 18 bindings with a vacancy by 0.07 eV and up to 0.2, and all three heats at saturation were 0.3 to 0.7 eV too high; no compound was checked."}, "notes": ["One atom of Ba took the place of one of In or Te in a supercell of 49 atoms that repeats every 11.3 Å, and the atoms were relaxed in the fixed cell. Each of four unlike sites was calculated.", "An element's sites are numbered in the order in which the structure lists them.", "The values leave out spin–orbit coupling."], "values": {"replaces": "In", "site": ["In", "3a", 0, 0, 0], "heat_of_solution_from_its_element_eV": -2.57, "chemical_potential_of_the_replaced_atom_for_that_heat_from_its_element_eV": -0.52, "heat_of_solution_at_saturation_eV": 1.68, "change_of_volume_Å3_per_solute_atom": 20.4}, "structure": {"cell": {"a": 4.279, "c": 41.023}, "sites": [["In", "3a", 0, 0, 0], ["In", "6c", 0, 0, 0.4257], ["Te", "6c", 0, 0, 0.1279], ["Te", "6c", 0, 0, 0.2907]], "relaxed_in": "r²SCAN+rVV10", "starting_structure": "a calculated one from the Materials Project"}, "ground_state": {"method": "r²SCAN+rVV10", "program": "dft", "energy_above_hull_meV_per_atom": 23, "magnetic_order": "none"}, "notes_on_the_results": {"notes": ["Its heat of solution on In1 is −2.57 eV, counted from bcc Ba (space group Im-3m), so dissolving it gives off heat. By these energies the host lies above a mixture of other phases, and so can't grow in equilibrium. The conditions that those would set stand in for its growth, with a chemical potential, counted from the element at 0 K, of −0.52 eV for In. The heat would be −2.38 eV on In2, −1.90 eV on Te1 and −0.60 eV on Te2. At saturation the heat on In1 is 1.68 eV, with chemical potentials, counted from the elements at 0 K, of −4.25 eV for Ba and −0.52 eV for In, in equilibrium with solid InTe (structure by analogy), solid In₇Te₁₀ from the Materials Project and solid BaIn₂Te₄ from the Materials Project. That heat depends on how stable solid InTe really is, for which only a predicted structure was used. The higher the heat at saturation, the less dissolves. The host lies 23 meV per atom above its competing phases of other formulas, and is taken as level with them for the chemical potentials, which is a convention: setting them by the host and some of those phases could move a heat by many times that much.", "With the Ba on In1, relaxing moves the nearest atoms: 6 Te by 0.27 Å outwards. The Ba stays on the site, and as nearest neighbours has 6 Te at 3.29 Å. By the cell's stress and the host's bulk modulus, each atom of Ba would swell the crystal by 20.4 Å³, or 66% of a mean atom's volume. For the fixed cell's strain, 0.03 eV has been taken off its energy there. For a large misfit, larger cells changed the heats by up to 0.2 eV in our three tests, and may change them by more. This state has no moments, and no run started with one on the solute.", "On In2 the Ba would change the volume by +23.8 Å³, and has 6 Te at 3.26 to 3.41 Å. On Te1 it would change the volume by +7.9 Å³, ends 0.80 Å off the site, and has 3 Te at 3.44 Å and 3 In at 3.76 to 3.79 Å. On Te2 it would change the volume by +21.2 Å³, ends 0.52 Å off the site, and has 6 In at 3.42 to 3.54 Å and 3 Te at 3.72 Å.", "No site between the atoms was calculated. Each cell was relaxed again after the Ba had been pushed 0.3 Å off its place, so that no symmetry could hold it. That gained no more than 0.02 eV. A lower form may still have been missed. Zero-point motion and the entropy of vibrations are left out."]}, "run_times": {"this_property": ["Choice of a supercell: 3 s on 16 vCPUs (Intel Xeon).", "r²SCAN+rVV10 single point (7 atoms, 700 k-points): 28 s on 16 vCPUs (AMD EPYC).", "r²SCAN+rVV10 single point, 7 runs: from 28 s (7 atoms, 700 k-points) to 8.4 min (49 atoms, 100 k-points) on 16 vCPUs (AMD EPYC), summing to 24 min.", "r²SCAN+rVV10 relaxation in a fixed cell, 12 runs (49 atoms, 18 k-points): from 42 s (6 steps) to 2.1 min (8 steps) on 16 vCPUs (AMD EPYC), summing to 18 min.", "Together these used 11 vCPU-hours.", "Its runs, timed or not, include those on the perfect crystal, but not any shared ones behind its elements' energies and its competing phases."]}}